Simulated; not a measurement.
{"formula": "Y8GaSb3Te4", "space_group": "R-3m", "property": "relaxed structure and formation energy", "method": {"name": "r²SCAN+rVV10", "program": "dft"}, "notes": ["A learned potential took the relaxation's first steps, and DFT finished it. No distortion of lower symmetry was looked for, except any that an order of spins or orbitals brings, so the crystal may be unstable against one.", "The values with spin–orbit coupling rest on a further run, with no atom moved. All the others leave it out.", "The hull is built from a list of measured and predicted phases of these elements, in the same method. Most of those were relaxed by a learned potential and then loosely by DFT, which in a few left the potential's cell as it was.", "In our tests the cohesive energies of 22 transition metals missed by 0.4 eV per atom on average, and a compound carries its elements' errors in proportion.", "The states at the Fermi level are averaged over about 0.1 eV.", "A label such as Y1 counts that element's sites, in the structure's order.", "Our list of phases has no other structure of this formula, so none was compared."], "structure": {"cell": {"a": 8.682, "c": 21.347}, "sites": [["Y", "6c", 0, 0, 0.254], ["Y", "18h", 0.1593, 0.8407, 0.0767], ["Ga", "3a", 0, 0, 0], ["Sb", "9e", 0.5, 0, 0], ["Te", "3b", 0, 0, 0.5], ["Te", "9d", 0.5, 0, 0.5]], "relaxed_in": "r²SCAN+rVV10", "before_relaxation": {"source": "a calculated one from the Alexandria database", "space_group": "R-3m", "cell": {"a": 8.725, "c": 21.444}, "sites": [["Y", "6c", 0, 0, 0.2538], ["Y", "18h", 0.1598, 0.8402, 0.0771], ["Ga", "3a", 0, 0, 0], ["Sb", "9e", 0.5, 0, 0], ["Te", "3b", 0, 0, 0.5], ["Te", "9d", 0.5, 0, 0.5]]}}, "values": {"formation_energy_eV_per_atom": -1.454, "energy_above_hull_meV_per_atom": 4, "cohesive_energy_eV_per_atom": 4.97, "band_gap_eV": 0.0, "states_at_fermi_level_per_eV_per_atom": 0.26, "unenhanced_sommerfeld_coefficient_mJ_per_K2_per_mol_of_atoms": 0.61, "density_g_per_cm3": 5.92, "volume_Å3_per_atom": 29.03, "magnetic_order": "none", "formation_energy_with_spin_orbit_eV_per_atom": -1.45, "band_gap_with_spin_orbit_eV": 0.0, "states_at_fermi_level_with_spin_orbit_per_eV_per_atom": 0.26, "dimensions_of_bonding": 3, "is_polar": false, "nearest_neighbours_Å": {"Y–Ga": 2.9, "Y–Sb": 3.02, "Y–Te": 3.12}, "neighbours": {"Y1": "3 Sb at 3.02 Å and 3 Te at 3.12 Å", "Y2": "1 Ga at 2.90 Å, 2 Sb at 3.04 Å and 3 Te (2 at 3.12 and 1 at 3.25 Å)", "Ga": "6 Y at 2.90 Å [octahedron]", "Sb": "6 Y (2 at 3.02 and 4 at 3.04 Å) [octahedron, angles 84 to 96°]", "Te1": "6 Y at 3.25 Å [TeY₆ octahedron]", "Te2": "6 Y at 3.12 Å [TeY₆ octahedron, angles 84 to 96°]"}, "lowest_mixture_of_other_formulas": [{"formula": "Y3Sb2Te", "space_group": "Immm", "share_of_atoms": 0.562, "formation_energy_eV_per_atom": -1.506, "structure_is_from": "OQMD"}, {"formula": "Y4GaTe3", "space_group": "P2/c", "share_of_atoms": 0.417, "formation_energy_eV_per_atom": -1.428, "structure_is_from": "Alexandria"}, {"formula": "YGa", "space_group": "Cmcm", "share_of_atoms": 0.021, "formation_energy_eV_per_atom": -0.773, "structure_is_from": "the Materials Project"}], "energy_above_that_mixture_meV_per_atom": 4}, "notes_on_the_results": {"notes": ["Through its 3 Te, each Y shares edges with 3 Y, and corners with 9 Y (Y–Te–Y 84 to 180°). That count leaves out Ga and Sb.", "The formation energy is relative to hcp Y (ferromagnetic in r²SCAN+rVV10, unlike the real metal; the moments lower that metal by about 40 meV per Y atom), α-Ga, rhombohedral Sb and trigonal Te.", "No lower state came from starting with parallel spins."], "on_the_method": {"known_error": "On compounds with a large volume per atom in our tests, it missed measured formation enthalpies by 0.06 eV per atom and volumes by 1.7% on average. Its competing phases and elements may have used any of our builds. Put on one zero, their energies agreed within 0.13 meV per atom in nine of ten, but about one magnetic run in fifty ended in another state."}}, "run_times": {"relaxation_and_ground_state": ["The learned potential PET-MAD, first guess at the structure, which DFT may not use (16 atoms): 23 s on 4 vCPUs (Intel Xeon).", "r²SCAN+rVV10 single point, 2 runs (16 atoms): 17 s (4×4×4 k-mesh, light settings) and 35 s (3×3×3 k-mesh, spin-polarised) on 4 vCPUs (Intel Xeon).", "r²SCAN+rVV10 single point, 3 runs (16 atoms): from 14 s (4×4×4 k-mesh, spin-polarised, light settings) to 26 s (8×8×8 k-mesh) on 16 vCPUs (Intel Xeon), summing to 54 s.", "r²SCAN+rVV10 relaxation (16 atoms, 108 k-points, 5 steps): 24 s on 16 vCPUs (AMD EPYC).", "r²SCAN+rVV10 single point with band energies (16 atoms, 5×5×5 k-mesh, bands at 65 k-points): 42 s on 16 vCPUs (Intel Xeon).", "r²SCAN+rVV10 single point with density of states (16 atoms, 50 k-points, 400-point k-mesh for the density of states): 27 s on 16 vCPUs (Intel Xeon).", "r²SCAN+rVV10+SOC single point with density of states (16 atoms, 50 k-points, 400-point k-mesh for the density of states): 39 s on 16 vCPUs (AMD EPYC).", "Together these used 55 vCPU-minutes."]}}